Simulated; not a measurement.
{"formula": "CoTaSe2", "space_group": "P2_1/c", "property": "electric field gradients and quadrupole couplings", "method": {"name": "r²SCAN+rVV10", "program": "dft", "known_error": "In our tests on 74 crystals, none a known magnet or with a U, 83 quadrupole couplings lay typically 10% from the measured ones, but small ones can be far off, and in four salts with nearly degenerate d orbitals Fe's Mössbauer splittings were mostly 1.6 to 3 times too large."}, "notes": ["The gradients are for atoms at rest. Vzz is the tensor's principal value of largest size. A coupling is the size of eQVzz/h, for the isotope's tabulated quadrupole moment Q (Stone, IAEA, INDC(NDS)-0833, 2021). A site's number counts its element's sites in the structure's order.", "Spin–orbit coupling is left out, which can move the gradients at and beside Ta. In our tests it moved some heavy elements' by next to nothing, and Bi's in Bi₂Se₃ by over half.", "The gradients are those of the magnetic state, whose order, uneven filling of the orbitals or slight distortion can give a site a gradient or an asymmetry that the structure's symmetry forbids. Where it makes a site's atoms differ, the largest is given. An NQR line leaves out the hyperfine field of that order, which would split it.", "The remaining notes are on the crystal's structure and ground state.", "r²SCAN+rVV10 can give a metal moments that are too large, or that the real one lacks, and can choose the wrong order.", "r²SCAN puts the magnetic metals Cr, Fe and Co too low in energy beside many of their compounds, so this crystal's energy above the hull may be too high."], "caution": "Some of these results are doubtful; see the notes after them.", "structure": {"cell": {"a": 7.607, "b": 6.063, "c": 7.632, "beta": 117.92}, "sites": [["Co", "4e", 0.1175, 0.151, 0.0593], ["Ta", "4e", 0.026, 0.5263, 0.8204], ["Se", "4e", 0.2207, 0.7526, 0.1472], ["Se", "4e", 0.3145, 0.2516, 0.4046]], "relaxed_in": "r²SCAN+rVV10", "starting_structure": "a calculated one from the Alexandria database"}, "values": {"sites": {"Co": {"Vzz_1e21_V_per_m2": 8.11, "asymmetry": 0.58, "Vzz_axis": "at 36° to its shortest bond (to Se)", "isotope": "59Co", "quadrupole_coupling_size_MHz": 82.4, "highest_NQR_line_MHz": 17.0}, "Ta": {"Vzz_1e21_V_per_m2": 28.3, "asymmetry": 0.61, "isotope": "181Ta", "quadrupole_coupling_size_MHz": 2167, "highest_NQR_line_MHz": 446}, "Se1": {"Vzz_1e21_V_per_m2": 10.8, "asymmetry": 0.14}, "Se2": {"Vzz_1e21_V_per_m2": -10.2, "asymmetry": 0.8}}}, "ground_state": {"method": "r²SCAN+rVV10", "program": "dft", "energy_above_hull_meV_per_atom": 137, "magnetic_order": "antiferromagnetic"}, "notes_on_the_results": {"notes": ["By Löwdin's projections, Co's d orbitals hold 7.88 electrons, and dxy + dx²−y² − (dxz + dyz)/2 − dz² is +0.17, with z along the axis of Vzz. These counts move charge from anions to cations, so they compare only between sites with like neighbours, and to about 0.03 electron. A positive imbalance makes Vzz more positive, but uneven p orbitals, which aren't counted, often outweigh it.", "At Ta, Se1 and Se2, a coarser mesh of k-points may change the gradient by up to a quarter, or by 0.04 × 10²¹ V/m² where it is small.", "Where the asymmetry is near 1, Vzz's sign and axis say little.", "The remaining notes are on the crystal's structure and ground state.", "The ground state's bands, in r²SCAN+rVV10, touch or overlap only slightly, and that functional can close a real gap."]}, "run_times": {"this_property": ["r²SCAN+rVV10 single point with electric field gradients, 2 runs (16 atoms, spin-polarised): 5.6 min (288 k-points) and 5.8 min (648 k-points) on 16 vCPUs.", "r²SCAN+rVV10 single point (16 atoms, 336 k-points, spin-polarised): 4.9 min on 16 vCPUs (Intel Xeon).", "Together these used 4.4 vCPU-hours."]}}